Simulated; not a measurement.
{"series": "A molecule breaks one of a surface atom's bonds (the proton's relay: none; the surface: amorphous SiO₂ with 1.4 free OH per nm²; the site: 2; the bond: to *O (a back bond); the atom's end groups: (OH); the atom's bonds to the solid: 3)", "what_changes": "the etchant", "about": "These values are gathered from the members' own records, and the series may have further members that aren't given here. A pair of members is compared in the methods that have both. The methods disagree on it if two put it in opposite orders, each by more than any stated margin, and it's otherwise too close to tell if one is within that margin. Signs are counted likewise. A percentage is null where the mean size is within the margin. Agreement between methods doesn't show that they're right.", "quantities": [{"quantity": "the barrier from the lowest earlier minimum on the surface to the saddle, in eV", "methods_and_checks": ["Plane-wave PAW DFT on slabs in VASP 6.6.1, with no zero-point terms. A learned potential proposed the structures, r²SCAN+rVV10 converged them, and any other method is a single point on those. Where 17 saddles from the same search were set against experiments, mostly for small molecules on silicon and metals, r²SCAN+rVV10's energy from the gas was off by 0.38 eV on average (70% of their mean size), and too low in 16. Against seven measured activation energies of eliminations from silanes, halodisilanes and germanes in the gas, r²SCAN+rVV10 with zero-point terms was off by 0.18 eV on average (8%), and missed our mark on the changes between like reactions (0.28 eV off, or about 100% of their mean size). On those molecules ωB97M-V (7%) and CCSD(T) (5%) met our marks. The highest step of one atom's removal didn't predict the measured activation energies of eight whole etches of Si and SiO₂, and missed our mark. Three of those, all by halogens or their atoms, had a stage for which no path to a stable product was found, and the other five were off by 0.8 eV on average (about 80%). These checks, and any counts of repeated searches, are from calculations in our DFT code, another code. The quickest 26 of 28 steps that were searched afresh in both codes had the same sort of outcome, though in one a search found only a part of the path. Their r²SCAN+rVV10 barriers and other energies differed by a mean 0.018 eV (under 2%), and by at most 0.05 eV but for two reaction energies (0.13 and 0.28 eV), whose searches probably found different products. The other 2 weren't compared. RPBE has no dispersion term, so can put a state that dispersion binds, as it does a large adsorbed molecule, far too high. The methods' agreement is therefore also counted without it. A value “on a cluster” is a hybrid's on the slab, corrected to the named method on a cluster that is cut from it, and so isn't independent of that hybrid's."], "agreement": {"margin": 0.03, "all methods but RPBE and ωB97M-V on a cluster": {"on_each_pair's_order": {"agree": 1, "disagree": 0, "too_close_to_tell": 2}}, "all methods": {"on_each_pair's_order": {"agree": 0, "disagree": 3}}, "HSE06-D3(BJ) against r²SCAN+rVV10": {"on_each_pair's_order": {"agree": 1, "disagree": 0, "too_close_to_tell": 2}, "mean_difference": 0.09, "mean_absolute_difference_as_percent_of_the_mean_size": 8.1}, "rev-vdW-DF2 against r²SCAN+rVV10": {"on_each_pair's_order": {"agree": 2, "disagree": 0, "too_close_to_tell": 1}, "mean_difference": -0.01, "mean_absolute_difference_as_percent_of_the_mean_size": 2.7}, "RPBE against r²SCAN+rVV10": {"on_each_pair's_order": {"agree": 0, "disagree": 2, "too_close_to_tell": 1}, "mean_difference": 0.123, "mean_absolute_difference_as_percent_of_the_mean_size": 19.6}, "ωB97M-V on a cluster against r²SCAN+rVV10": {"on_each_pair's_order": {"agree": 2, "disagree": 0, "too_close_to_tell": 1}, "mean_difference": 0.07, "mean_absolute_difference_as_percent_of_the_mean_size": 6.3}}}, {"quantity": "the largest rise on the whole way from the reactants to the products, any desorption included, in eV", "methods_and_checks": ["Plane-wave PAW DFT on slabs in VASP 6.6.1, with no zero-point terms. A learned potential proposed the structures, r²SCAN+rVV10 converged them, and any other method is a single point on those. Where 17 saddles from the same search were set against experiments, mostly for small molecules on silicon and metals, r²SCAN+rVV10's energy from the gas was off by 0.38 eV on average (70% of their mean size), and too low in 16. Against seven measured activation energies of eliminations from silanes, halodisilanes and germanes in the gas, r²SCAN+rVV10 with zero-point terms was off by 0.18 eV on average (8%), and missed our mark on the changes between like reactions (0.28 eV off, or about 100% of their mean size). On those molecules ωB97M-V (7%) and CCSD(T) (5%) met our marks. The highest step of one atom's removal didn't predict the measured activation energies of eight whole etches of Si and SiO₂, and missed our mark. Three of those, all by halogens or their atoms, had a stage for which no path to a stable product was found, and the other five were off by 0.8 eV on average (about 80%). These checks, and any counts of repeated searches, are from calculations in our DFT code, another code. The quickest 26 of 28 steps that were searched afresh in both codes had the same sort of outcome, though in one a search found only a part of the path. Their r²SCAN+rVV10 barriers and other energies differed by a mean 0.018 eV (under 2%), and by at most 0.05 eV but for two reaction energies (0.13 and 0.28 eV), whose searches probably found different products. The other 2 weren't compared. RPBE has no dispersion term, so can put a state that dispersion binds, as it does a large adsorbed molecule, far too high. The methods' agreement is therefore also counted without it. A value “on a cluster” is a hybrid's on the slab, corrected to the named method on a cluster that is cut from it, and so isn't independent of that hybrid's."], "agreement": {"margin": 0.03, "all methods but RPBE and ωB97M-V on a cluster": {"on_each_pair's_order": {"agree": 1, "disagree": 0, "too_close_to_tell": 2}}, "all methods": {"on_each_pair's_order": {"agree": 0, "disagree": 3}}, "HSE06-D3(BJ) against r²SCAN+rVV10": {"on_each_pair's_order": {"agree": 1, "disagree": 0, "too_close_to_tell": 2}, "mean_difference": 0.09, "mean_absolute_difference_as_percent_of_the_mean_size": 8.1}, "rev-vdW-DF2 against r²SCAN+rVV10": {"on_each_pair's_order": {"agree": 2, "disagree": 0, "too_close_to_tell": 1}, "mean_difference": -0.01, "mean_absolute_difference_as_percent_of_the_mean_size": 2.7}, "RPBE against r²SCAN+rVV10": {"on_each_pair's_order": {"agree": 0, "disagree": 2, "too_close_to_tell": 1}, "mean_difference": 0.167, "mean_absolute_difference_as_percent_of_the_mean_size": 15.7}, "ωB97M-V on a cluster against r²SCAN+rVV10": {"on_each_pair's_order": {"agree": 2, "disagree": 0, "too_close_to_tell": 1}, "mean_difference": 0.07, "mean_absolute_difference_as_percent_of_the_mean_size": 6.3}}}, {"quantity": "the saddle's energy from the gas, in eV", "methods_and_checks": ["Plane-wave PAW DFT on slabs in VASP 6.6.1, with no zero-point terms. A learned potential proposed the structures, r²SCAN+rVV10 converged them, and any other method is a single point on those. Where 17 saddles from the same search were set against experiments, mostly for small molecules on silicon and metals, r²SCAN+rVV10's energy from the gas was off by 0.38 eV on average (70% of their mean size), and too low in 16. Against seven measured activation energies of eliminations from silanes, halodisilanes and germanes in the gas, r²SCAN+rVV10 with zero-point terms was off by 0.18 eV on average (8%), and missed our mark on the changes between like reactions (0.28 eV off, or about 100% of their mean size). On those molecules ωB97M-V (7%) and CCSD(T) (5%) met our marks. The highest step of one atom's removal didn't predict the measured activation energies of eight whole etches of Si and SiO₂, and missed our mark. Three of those, all by halogens or their atoms, had a stage for which no path to a stable product was found, and the other five were off by 0.8 eV on average (about 80%). These checks, and any counts of repeated searches, are from calculations in our DFT code, another code. The quickest 26 of 28 steps that were searched afresh in both codes had the same sort of outcome, though in one a search found only a part of the path. Their r²SCAN+rVV10 barriers and other energies differed by a mean 0.018 eV (under 2%), and by at most 0.05 eV but for two reaction energies (0.13 and 0.28 eV), whose searches probably found different products. The other 2 weren't compared. RPBE has no dispersion term, so can put a state that dispersion binds, as it does a large adsorbed molecule, far too high. The methods' agreement is therefore also counted without it. A value “on a cluster” is a hybrid's on the slab, corrected to the named method on a cluster that is cut from it, and so isn't independent of that hybrid's."], "agreement": {"margin": 0.03, "all methods but RPBE and ωB97M-V on a cluster": {"on_each_pair's_order": {"agree": 3, "disagree": 0}}, "all methods": {"on_each_pair's_order": {"agree": 3, "disagree": 0}}, "HSE06-D3(BJ) against r²SCAN+rVV10": {"on_each_pair's_order": {"agree": 3, "disagree": 0}, "mean_difference": 0.15, "mean_absolute_difference_as_percent_of_the_mean_size": 38.5}, "rev-vdW-DF2 against r²SCAN+rVV10": {"on_each_pair's_order": {"agree": 3, "disagree": 0}, "mean_difference": 0.0667, "mean_absolute_difference_as_percent_of_the_mean_size": 17.1}, "RPBE against r²SCAN+rVV10": {"on_each_pair's_order": {"agree": 3, "disagree": 0}, "mean_difference": 0.713, "mean_absolute_difference_as_percent_of_the_mean_size": 182.9}, "ωB97M-V on a cluster against r²SCAN+rVV10": {"on_each_pair's_order": {"agree": 3, "disagree": 0}, "mean_difference": 0.153, "mean_absolute_difference_as_percent_of_the_mean_size": 39.3}}}, {"quantity": "the adsorption energy, in eV"}, {"quantity": "the reaction energy, in eV", "methods_and_checks": ["Plane-wave PAW DFT on slabs in VASP 6.6.1, with no zero-point terms. A learned potential proposed the structures, r²SCAN+rVV10 converged them, and any other method is a single point on those. Where 17 saddles from the same search were set against experiments, mostly for small molecules on silicon and metals, r²SCAN+rVV10's energy from the gas was off by 0.38 eV on average (70% of their mean size), and too low in 16. Against seven measured activation energies of eliminations from silanes, halodisilanes and germanes in the gas, r²SCAN+rVV10 with zero-point terms was off by 0.18 eV on average (8%), and missed our mark on the changes between like reactions (0.28 eV off, or about 100% of their mean size). On those molecules ωB97M-V (7%) and CCSD(T) (5%) met our marks. The highest step of one atom's removal didn't predict the measured activation energies of eight whole etches of Si and SiO₂, and missed our mark. Three of those, all by halogens or their atoms, had a stage for which no path to a stable product was found, and the other five were off by 0.8 eV on average (about 80%). These checks, and any counts of repeated searches, are from calculations in our DFT code, another code. The quickest 26 of 28 steps that were searched afresh in both codes had the same sort of outcome, though in one a search found only a part of the path. Their r²SCAN+rVV10 barriers and other energies differed by a mean 0.018 eV (under 2%), and by at most 0.05 eV but for two reaction energies (0.13 and 0.28 eV), whose searches probably found different products. The other 2 weren't compared. RPBE has no dispersion term, so can put a state that dispersion binds, as it does a large adsorbed molecule, far too high. The methods' agreement is therefore also counted without it. A value “on a cluster” is a hybrid's on the slab, corrected to the named method on a cluster that is cut from it, and so isn't independent of that hybrid's."], "agreement": {"margin": 0.03, "all methods but RPBE and ωB97M-V on a cluster": {"on_each_pair's_order": {"agree": 3, "disagree": 0}}, "all methods": {"on_each_pair's_order": {"agree": 3, "disagree": 0}}, "HSE06-D3(BJ) against r²SCAN+rVV10": {"on_each_pair's_order": {"agree": 3, "disagree": 0}, "mean_difference": 0.0533, "mean_absolute_difference_as_percent_of_the_mean_size": 3.8}, "rev-vdW-DF2 against r²SCAN+rVV10": {"on_each_pair's_order": {"agree": 3, "disagree": 0}, "mean_difference": 0.277, "mean_absolute_difference_as_percent_of_the_mean_size": 14.2}, "RPBE against r²SCAN+rVV10": {"on_each_pair's_order": {"agree": 3, "disagree": 0}, "mean_difference": 0.653, "mean_absolute_difference_as_percent_of_the_mean_size": 33.6}, "ωB97M-V on a cluster against r²SCAN+rVV10": {"on_each_pair's_order": {"agree": 1, "disagree": 0}, "mean_difference": 0.075, "mean_absolute_difference_as_percent_of_the_mean_size": 4.3}}}]}